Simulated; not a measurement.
{"title": "Infrared bands before and after a step. SiH₂Cl₂(g) → SiH₂Cl* + Cl*, at the two atoms of one dimer (bare Si and bare Si) on otherwise H-covered Si(001)-2×1", "sort": "dissociative adsorption", "process": "epitaxy on Si from the vapour, or its doping, pretreatment or contamination", "equation": "SiH₂Cl₂(g) → SiH₂Cl* + Cl*", "surface": "H-covered Si(001)-2×1: rows of dimers, eight to a cell. Each dangling bond bears H, except at the reacting site. The site is the two atoms of one dimer (Si and Si), which are bare. What it costs to uncover a site isn't counted. In the equation, * marks a group on the surface.", "molecules": ["dichlorosilane"], "series": [{"series": "dissociative adsorption, as the reaction changes (crystal: Si; face: (001)-2×1; cover of the other sites: H; at the two atoms of one dimer (bare Si and bare Si))", "what_changes": "the reaction", "here": "SiH₂Cl₂(g) → SiH₂Cl* + Cl*"}, {"series": "dissociative adsorption, as the crystal changes (reaction: SiH₂Cl₂(g) → SiH₂Cl* + Cl*; face: (001)-2×1; cover of the other sites: H; site: the two atoms of one dimer)", "what_changes": "the crystal", "here": "Si, at the two atoms of one dimer (bare Si and bare Si)"}, {"series": "dissociative adsorption, as the crystal changes (reaction: SiH₂Cl₂(g) → SiH₂Cl* + Cl*; face: (001)-2×1; cover of the other sites: H; strain: that of growth on Si; at the two atoms of one dimer (bare Si and bare Si))", "what_changes": "the crystal", "here": "Si"}, {"series": "dissociative adsorption, as the face changes (reaction: SiH₂Cl₂(g) → SiH₂Cl* + Cl*; crystal: Si; cover of the other sites: H)", "what_changes": "the face", "here": "(001)-2×1, at the two atoms of one dimer (bare Si and bare Si)"}, {"series": "dissociative adsorption, as the cover of the other sites changes (reaction: SiH₂Cl₂(g) → SiH₂Cl* + Cl*; crystal: Si; face: (001)-2×1; at the two atoms of one dimer (bare Si and bare Si))", "what_changes": "the cover of the other sites", "here": "H"}, {"series": "dissociative adsorption, as the site changes (reaction: SiH₂Cl₂(g) → SiH₂Cl* + Cl*; crystal: Si; face: (001)-2×1; cover of the other sites: H)", "what_changes": "the site", "here": "at the two atoms of one dimer (bare Si and bare Si)"}, {"series": "dissociative adsorption, as the site's atoms change (reaction: SiH₂Cl₂(g) → SiH₂Cl* + Cl*; crystal: Si; face: (001)-2×1; cover of the other sites: H; site: the two atoms of one dimer)", "what_changes": "the site's atoms", "here": "at the two atoms of one dimer (bare Si and bare Si)"}, {"series": "dissociative adsorption, as a guest atom changes (reaction: SiH₂Cl₂(g) → SiH₂Cl* + Cl*; crystal: Si; face: (001)-2×1; cover of the other sites: H; at the two atoms of one dimer (bare Si and bare Si))", "what_changes": "a guest atom", "here": "none"}], "method": {"structures": "The slab has 7 atomic layers, and was built at the bulk's r²SCAN+rVV10 lattice constants. Its lowest two layers are held, as is the underside's ending of H. The top's reconstruction and cover were chosen, and weren't tested against others. A learned potential (or in a few steps a rule) proposed the step's product, and r²SCAN+rVV10 in our DFT code relaxed it and the surface before the step. Lower forms may exist. The periodic cell is 15.37 by 15.37 Å at 90°, with about 10 Å of vacuum along z. For this record each method relaxed all but the 64 held atoms again, in that same cell, by our quasi-Newton optimiser on VASP's forces, to 0.015 eV/Å unless a doubt says otherwise.", "dft": "Plane-wave PAW DFT in VASP 6.6.1, with a cutoff of 520 eV, the single k-point (0.25, 0.25), Gaussian smearing of 0.02 eV, a dipole correction, and no spin unless a note says so. A value is r²SCAN+rVV10's unless it names another method.", "vibrations": "Each method's force constants are from central differences of its forces, at ±0.03 Å, or ±0.015 Å for an H on C, N, O, F or another H. Only the atoms whose positions are listed move: the added and the reacting groups, some other groups whose bond to H the step stretches, shortens or turns, and some of the atoms that hold them. The others are held in place, and atoms that a translation of the slab relates share their constants.", "bands": "A band gathers nearby modes with one assignment, and gives their summed intensity and their mean wavenumber, weighted by the intensities of r²SCAN+rVV10's modes. Another method's modes, and those with every moving H replaced by D, are matched by overlap, and left out where that is poor. Modes under 300 cm⁻¹ aren't given, nor the slab's own, nor most that are dark because like groups move out of phase. A band's coupling is the kinetic energy that the held neighbours would have as free masses, as a share of its own. It's stated from 4%, where the band is less sure, and the band is left out from 8%, or from 30% for a ligand's own motion. Some that are given still lie among the slab's own phonons, and would mix with them.", "assignments": "Our code makes the assignments, by each bond's share of the potential energy and the bends' kinetic energies. Shares are rough for bends, and for bonds in a ring or a bridge, so a name with a share under half is unsure too. “On” lists a group's bonded neighbours, and a dash says nothing of a bond's order. Symmetric and antisymmetric compare a bridge's bonds to like atoms, and otherwise the like bonds of the atom that is named first. A force constant is the Cartesian one between the bond's two atoms, along the bond, and not a valence one.", "intensities": "An intensity is the usual double-harmonic one, per mole of cells, for only the named directions of the field. The normal one is from the slope of the whole cell's dipole, so it includes the slab's screening, and is that for a field in the vacuum. That slope is found from the forces in fields of ±0.1 V/Å. The in-plane one sums both directions, from PBEsol's Born charges by perturbation theory, with no dipole correction. These are rough on so few k-points, and what their sum misses zero by is taken off the slab's own heavy atoms. ", "anharmonicity": "“With anharmonicity” is an estimate for stretches of H, which takes each bond as a Morse oscillator whose exponent is from DFT's forces at ±0.06 Å, with one exponent for all of a carbon's H. It's rough for hydrogen-bonded groups."}, "known_errors": ["Against 31 measured bands of groups on semiconductors, r²SCAN+rVV10's wavenumbers (with anharmonicity for stretches of H, and otherwise harmonic) are a median 0.6% off, or 12 cm⁻¹, with 12 too high. 30 are within 6%, and the worst is 7% off. Of 23 differences of 20 cm⁻¹ or more between like bands, 23 have the right sign, and their median error is 30%. That passed our marks, which were a median of 2.5%, nine in ten within 6%, four signs in five, and differences to 50%.", "Intensities weren't checked on surfaces. In 21 measured bands of 8 small gases, r²SCAN+rVV10's are a median 18% off, and lie between 0.7 and 1.6 times the measured ones, which are themselves unsure by 10 to 20%.", "The former's intensities of over 10 km/mol changed by a median of under 1% (at most 87%).", "The former's intensities of over 10 km/mol changed by a median 3% (at most 25%).", "Wavenumbers are unscaled, and are for this one structure at rest, with its periodic images moving in phase. Overtones, Fermi resonances, line widths, temperature, other conformers and sites, and coupling to groups that are held are all left out."], "after_the_step": {"moving_atoms": "Si₃H₂Cl₂", "modes_given": "9 of 21", "bands": [{"assignment": "antisymmetric Si–H stretch of SiH₂ on Cl and Si", "at": "Si159", "modes": 1, "harmonic_per_cm": {"r²SCAN+rVV10": 2216, "rev-vdW-DF2": 2147, "PBEsol": 2149}, "with_anharmonicity_per_cm": 2137, "harmonic_with_D_per_cm": 1602, "bond_Å": {"r²SCAN+rVV10": 1.483, "rev-vdW-DF2": 1.495, "PBEsol": 1.498}, "force_constant_eV_per_Å2": 16.8}, {"assignment": "symmetric Si–H stretch of SiH₂ on Cl and Si", "at": "Si159", "modes": 1, "harmonic_per_cm": {"r²SCAN+rVV10": 2203, "rev-vdW-DF2": 2129, "PBEsol": 2130}, "with_anharmonicity_per_cm": 2124, "harmonic_with_D_per_cm": 1576, "bond_Å": {"r²SCAN+rVV10": 1.484, "rev-vdW-DF2": 1.496, "PBEsol": 1.499}, "force_constant_eV_per_Å2": 16.8}, {"assignment": "scissor of SiH₂ on Cl and Si", "at": "Si159", "modes": 1, "harmonic_per_cm": {"r²SCAN+rVV10": 927, "rev-vdW-DF2": 895, "PBEsol": 876}, "harmonic_with_D_per_cm": 671}, {"assignment": "wag of SiH₂ on Cl and Si", "at": "Si159", "modes": 1, "harmonic_per_cm": {"r²SCAN+rVV10": 802, "rev-vdW-DF2": 770, "PBEsol": 754}, "harmonic_with_D_per_cm": 609}, {"assignment": "twist of SiH₂ on Cl and Si", "at": "Si159", "modes": 1, "harmonic_per_cm": {"r²SCAN+rVV10": 693, "rev-vdW-DF2": 662, "PBEsol": 653}, "harmonic_with_D_per_cm": 499, "normal_intensity_km_per_mol": {"r²SCAN+rVV10": 0.0, "rev-vdW-DF2": 0.0, "PBEsol": 0.2}}, {"assignment": "Si–Cl stretch of Cl on Si", "at": "Cl160 Cl161", "modes": 2, "harmonic_per_cm": {"r²SCAN+rVV10": 537, "rev-vdW-DF2": 515, "PBEsol": 528}, "range_per_cm": [526, 542], "harmonic_with_D_per_cm": 523, "bond_Å": {"r²SCAN+rVV10": 2.072, "rev-vdW-DF2": 2.09, "PBEsol": 2.077}, "force_constant_eV_per_Å2": 13.9}, {"assignment": "rock of SiH₂ on Cl and Si", "at": "Si159", "share_percent": 56, "mixed_with": "motion of the slab's own bonds (20%)", "modes": 1, "harmonic_per_cm": {"r²SCAN+rVV10": 478, "rev-vdW-DF2": 460, "PBEsol": 456}, "normal_intensity_km_per_mol": {"r²SCAN+rVV10": 0.6, "rev-vdW-DF2": 0.8, "PBEsol": 0.0}}, {"assignment": "Si–Si stretch of SiH₂ on Cl and Si", "at": "Si159", "share_percent": 54, "mixed_with": "motion of the slab's own bonds (27%)", "modes": 1, "harmonic_per_cm": {"r²SCAN+rVV10": 465, "rev-vdW-DF2": 450, "PBEsol": 451}, "harmonic_with_D_per_cm": 457, "normal_intensity_km_per_mol": {"r²SCAN+rVV10": 1.1, "rev-vdW-DF2": 1.3, "PBEsol": 1.2}, "bond_Å": {"r²SCAN+rVV10": 2.332, "rev-vdW-DF2": 2.343, "PBEsol": 2.337}, "force_constant_eV_per_Å2": 9.3}], "agreement": "rev-vdW-DF2's wavenumbers lie a mean 3.7% below r²SCAN+rVV10's, and it agrees on the order of 5 of 5 pairs of bands 20 to 200 cm⁻¹ apart. PBEsol's wavenumbers lie a mean 4.1% below r²SCAN+rVV10's, and it agrees on the order of 5 of 5 pairs of bands 20 to 200 cm⁻¹ apart.", "positions_Å": "Si11 8.40 7.68 13.69; Si12 10.81 7.68 13.72; Si159 11.55 7.53 15.93; Cl160 7.63 7.65 15.62; Cl161 10.96 9.18 17.01; H162 10.97 6.33 16.58; H163 13.03 7.44 16.00"}, "difference_spectrum": {"about": "r²SCAN+rVV10's harmonic spectrum of the moving groups alone, after the step less before, for a field along the normal, with Gaussian lines 20 cm⁻¹ wide at half height. These are its largest peaks above 990 cm⁻¹ that come from the bands given, each as the km/mol of one line of the same height. A band that only shifts makes a loss beside a gain, though one of the two can be too low or too weak to be listed. Gases aren't included. Nor are any groups that were held, whose intensities can change by as much or more, as an adsorbate screens or turns them.", "peaks": [{"per_cm": 2207, "mostly": "symmetric Si–H stretch of SiH₂ on Cl and Si"}]}, "notes": ["No bands were calculated before the step, where the reacting site has only bare atoms."], "run_times": ["r²SCAN+rVV10 relaxation in VASP, after a rough warm-up in PBEsol (163 atoms): 1,197 s on 32 vCPUs (AMD EPYC).", "r²SCAN+rVV10 force constants and dipole derivatives by finite differences in VASP, after a rough warm-up in PBEsol, 2 runs (163 atoms): 12,110 to 13,744 s each on 32 vCPUs (AMD EPYC, Intel Xeon).", "r²SCAN+rVV10 forces in two fields along the normal in VASP, after a rough warm-up in PBEsol (163 atoms): 1,336 s on 32 vCPUs (AMD EPYC).", "rev-vdW-DF2 relaxation in VASP, after a rough warm-up in PBEsol (163 atoms): 1,411 s on 16 vCPUs (AMD EPYC).", "rev-vdW-DF2 force constants and dipole derivatives by finite differences in VASP, after a rough warm-up in PBEsol (163 atoms): 13,943 s on 16 vCPUs (AMD EPYC).", "rev-vdW-DF2 forces in two fields along the normal in VASP, after a rough warm-up in PBEsol (163 atoms): 1,162 s on 16 vCPUs (AMD EPYC).", "PBEsol relaxation in VASP, after a rough warm-up in PBEsol (163 atoms): 575 s on 16 vCPUs (AMD EPYC).", "PBEsol force constants and dipole derivatives by finite differences in VASP, after a rough warm-up in PBEsol (163 atoms): 8,272 s on 16 vCPUs (AMD EPYC).", "PBEsol Born charges by perturbation theory in VASP, after a rough warm-up in PBEsol (163 atoms): 3,273 s on 16 vCPUs (Intel Xeon).", "PBEsol forces in two fields along the normal in VASP, after a rough warm-up in PBEsol (163 atoms): 663 s on 16 vCPUs (Intel Xeon)."]}